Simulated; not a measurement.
{"formula": "Fe2GaAl", "space_group": "P4/mmm", "property": "magnetic ground state among collinear orders", "method": {"name": "r²SCAN", "program": "dft", "known_error": "On metals of V to Ni other than oxides and halides in our tests, it told rightly whether a magnet has a net moment or is an antiferromagnet in 82 of 96, made strong magnets' net moments 14% too large on average, and gave moments to 13 of 22 that have no magnetic order. Its competing phases and elements may have used any of our builds. Put on one zero, their energies agreed within 0.13 meV per atom in nine of ten, but about one magnetic run in fifty ended in another state."}, "notes": ["The moments are spins alone, and a site's is that within a sphere whose radius is about 0.4 of its atom's shortest bond.", "r²SCAN puts the magnetic metals Cr, Fe and Co too low in energy beside many of their compounds, so one that has been made can seem unstable, most of all where that element is among its competing phases.", "Plain r²SCAN's moments in the antiferromagnetic metals that we tested were about right where the measured ones are large, but 1 to 2 μB too high where those are about 2 μB or less. Plain r²SCAN also gives moments, small or large, to many metals that have no magnetic order."], "caution": "Some of these results are doubtful; see the notes after them.", "structure": {"cell": {"a": 2.616, "c": 7.487}, "sites": [["Fe", "2g", 0, 0, 0.2507], ["Ga", "1c", 0.5, 0.5, 0], ["Al", "1d", 0.5, 0.5, 0.5]], "relaxed_in": "r²SCAN", "starting_structure": "a calculated one from the Alexandria database"}, "values": {"magnetic_order": "antiferromagnetic", "kind_of_order_is_decided_in_this_method": true, "net_moment_μB_per_formula_unit": 0.0, "site_moments_μB": {"Fe": [2.54, -2.54]}, "list_of_orders": [{"order": "the ground state's order (spins opposed in none of the Fe–Fe pairs at 2.64 Å, all at 3.70 Å, none at 3.73 Å and all at 3.75 Å)", "energy_meV_per_magnetic_atom": -129}, {"order": "spins opposed in none of the Fe–Fe pairs at 2.64 Å, all at 3.70 Å, none at 3.73 Å and none at 3.75 Å", "energy_meV_per_magnetic_atom": -62}, {"order": "spins opposed in none of the Fe–Fe pairs at 2.64 Å, none at 3.70 Å, none at 3.73 Å and all at 3.75 Å", "energy_meV_per_magnetic_atom": -57}, {"order": "parallel spins", "energy_meV_per_magnetic_atom": 0}, {"order": "spins opposed in all of the Fe–Fe pairs at 2.64 Å, none at 3.70 Å, none at 3.73 Å and none at 3.75 Å", "energy_meV_per_magnetic_atom": 71}]}, "ground_state": {"method": "r²SCAN", "program": "dft", "energy_above_hull_meV_per_atom": 9}, "notes_on_the_results": {"notes": ["By their coarse meshes of k-points, the list's energies can be several meV off.", "The crystal's relaxation moved far from the starting structure.", "Spins are parallel out to 3.70 Å, and opposed in all of the Fe–Fe pairs at 3.73 Å and in all at 3.75 Å. The spins form alternating (001) layers, 3.8 Å apart.", "This is the lowest state found from 18 collinear starts. The list's distances and energies, per Fe, are from rougher runs with fewer k-points, on the structure relaxed from parallel spins. With the two compared states relaxed and with the full k-points, this state lies 133 meV per Fe below parallel spins. The list leaves out further states, from +27 up."]}}